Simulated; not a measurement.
{"formula": "CrB", "space_group": "Cmcm", "property": "relaxed structure and ground state", "method": {"name": "r²SCAN-L", "program": "VASP 6.6.1", "in_general": "The crystal is relaxed with density functional theory in VASP, a plane-wave PAW code, using r²SCAN-L, a meta-GGA functional that takes the density's Laplacian in place of the orbitals' kinetic energy, with spin. DFT starts from a learned potential's guess (PET-MAD or PET-OMat) where that lies near the starting structure, and from the starting structure too where the guess goes far. A few collinear magnetic orders are tried wherever a moment survives, and the relaxation keeps the starting symmetry unless such an order lowers it. All this is at 0 K, for perfectly ordered crystals, without zero-point energy, spin–orbit coupling, a Hubbard U or long-range dispersion forces. VASP gives the energies, forces and stresses, and our own optimiser moves the atoms and the cell, with the stress corrected for the finite cutoff. With moments it converges badly in VASP at these settings. In our tests on 16 small magnets a tenth of its runs failed, and only four crystals had a result after four or more hours on 16 CPUs. Four elements that it doesn't take here converged in it to energies that seem too low by over 0.1 eV per atom, and a compound could do the same.", "caveats": ["In our tests this functional took one or more elements, which it isn't run on, to energies that seem too low by over 0.1 eV per atom. A compound could do the same."]}, "values": {"volume_Å3_per_atom": 8.29, "density_g_per_cm3": 6.29, "band_gap_eV": 0.0, "magnetic_order": "none"}, "structure": {"cell": {"a": 2.919, "b": 7.814, "c": 2.908}, "sites": [["Cr", "4c", 0, 0.1455, 0.25], ["B", "4c", 0, 0.4352, 0.25]], "relaxed_in": "r²SCAN-L", "starting_structure": "a measured one from the Crystallography Open Database", "before_relaxation": {"space_group": "Cmcm", "cell": {"a": 2.969, "b": 7.858, "c": 2.932}, "sites": [["Cr", "4c", 0, 0.1445, 0.25], ["B", "4c", 0, 0.435, 0.25]]}}, "measured": ["Measured at an unlisted temperature: a = 2.969 Å, b = 7.858 Å and c = 2.932 Å (Wyckoff, Crystal Structures, volume 1, 1963; COD 9008948). The relaxed volume is 3.0% smaller. In the measured cell, the relaxed fractional coordinates put every atom within 0.01 Å of its measured place."], "notes_on_the_results": {"notes": ["Relaxed CrB: space group Cmcm, 4 atoms in the primitive cell, 8.29 Å³ per atom, 6.29 g/cm³", "Neighbours: Cr has 7 B (4 at 2.15, 2 at 2.20 and 1 at 2.26 Å) and 10 Cr at 2.63 to 2.92 Å. B has 2 B at 1.77 Å (110° apart) and 7 Cr (4 at 2.15, 2 at 2.20 and 1 at 2.26 Å).", "Formation energy: −0.440 eV per atom, from antiferromagnetic bcc Cr (space group Im-3m) and α-rhombohedral B (space group R-3m).", "Magnetism: no moments. No lower state came from starting with parallel or opposed spins.", "Band gap (r²SCAN-L): none, so it is a metal. The density of states at the Fermi level, averaged over about 0.1 eV, is 0.67 per eV per atom."]}, "run_times": {"this_calculation": ["VASP, r²SCAN-L single point, 17 runs (light settings): from 25 s (4 atoms, 768 k-points) to 9.5 min (4 atoms, 672 k-points, spin-polarised) on 4 vCPUs, summing to 47 min.", "VASP, r²SCAN-L single point, 4 runs (8 atoms, spin-polarised, light settings): from 2.8 min (384 k-points) to 8.4 min (378 k-points) on 16 vCPUs (AMD EPYC), summing to 17 min.", "The learned potential PET-OMat, finite-difference Hessian to precondition DFT's relaxation, 5 runs: from 6 s (4 atoms) to 13 s (8 atoms) on 4 vCPUs, summing to 50 s.", "VASP, r²SCAN-L relaxation (4 atoms, 576 k-points, 3 steps): 2.5 min on 4 vCPUs (AMD EPYC).", "VASP, r²SCAN-L relaxation, 2 runs: 1.9 min (4 atoms, 3,234 k-points, 3 steps) and 21 min (8 atoms, 320 k-points, spin-polarised, 4 steps) on 16 vCPUs.", "VASP, r²SCAN-L relaxation, 2 runs (8 atoms, 294 k-points, spin-polarised): 18 min (6 steps) and 48 min (9 steps) on 32 vCPUs (Intel Xeon).", "VASP, r²SCAN-L single point with band energies (4 atoms, 1,350 k-points, bands at 550 k-points): 97 s on 16 vCPUs (AMD EPYC).", "Together these used 50 vCPU-hours."]}}